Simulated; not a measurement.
{"property": "core-level binding energies and their shifts (XPS)", "surface": "bare Co(0001)", "species": "What this step leaves on the surface.", "step": "Dissociative adsorption, on bare Co(0001): TaCl₅ dissociates at its bond to Cl", "equation": "TaCl₅ → TaCl₄* + Cl*", "notation": "A star marks what is bound to the surface.", "molecules": ["TaCl₅, tantalum pentachloride"], "structure_from": "r²SCAN+rVV10 in our DFT code relaxed it, after a search with a learned potential. In that functional the step's energy is -3.64 eV, where a negative one is downhill. That doesn't show that the step occurs, and the product may have lower forms.", "series": ["Core levels after a step on several surfaces: TaCl₅ dissociates at its bond to Cl, changing the surface", "Core levels after a step on bare Co(0001): MCl₅ dissociates at its bond to Cl, changing the central atom M", "Core levels after a step on bare Co(0001): TaL₅ dissociates at its bond to L, changing the ligand L"], "slab": "The slab was cut from the bulk crystal, with 4 atomic layers. The lowest 2 are held at the bulk's places. Here its cell has 64 Co, Ta and 5 Cl in all, on 0.84 nm², which makes 1.19 of the added species per nm².", "definition": "A binding energy is the energy that takes one electron out of that atom's core shell, with the other electrons relaxed and the nuclei held, as in the main line of an X-ray photoelectron spectrum (XPS). It counts from the Fermi level. For a shift from a gas, the clean face's work function is added. A shift is this line less the other, so that a positive one is a higher binding energy. Its initial-state part is the change in the depth of the shell's Kohn–Sham level without a hole, and its final-state part is the rest, which is negative where the hole is better screened. Satellites, multiplets and vibrations are left out.", "method": "Plane-wave PAW DFT in VASP 6.6.1, in r²SCAN, RPBE and PBEsol, all on that one structure, with a cutoff of 450 eV, real-space projectors, Gaussian smearing of 0.15 eV, a shifted 3×3 mesh, and the Coulomb kernel cut off across the vacuum. The PAW files are Co, Ta_pv and Cl_GW. Each energy is the difference of two self-consistent total energies, with and without the hole (ΔSCF). The hole is spherical and has no spin, and the rest of the core is frozen. The runs are spin-polarised, with a free moment. The electron goes to the Fermi level. Our own classical correction, for a charge and its mirror image with the calculated dipole, takes out the repulsion of the hole's periodic images. Charges are Bader's, from critic2, and count the hole's own. They're only a rough guide to a shift, since a hole makes its atom's basin swell, and the border between two atoms of one element moves easily. So a species' gain of Bader electrons overstates what the hole draws from the slab, most of all where its atom is bonded to the surface. A bond here is a distance within about 0.4 Å of the sum of two covalent radii.", "scale": "The calculation gives only differences, so each functional is made to match one measured line of each element, which no shift depends on: Ta 4f7/2 at 21.6 eV from the Fermi level in tantalum (as given by the X-Ray Data Booklet); Cl 2p3/2 at 207.39 eV in HCl gas (as given by Beach, 1985); Co 2p3/2 at 778.06 eV from the Fermi level in CoTe₂ (as given by Shelke et al., 2025).", "known_errors": "Our lab check was on faces of metals, clean and with atoms or small molecules. r²SCAN missed 19 measured shifts of the substrate's own top atoms by 0.07 eV on average, or 20% of their mean size (RPBE by 0.06 eV and PBEsol by 0.06 eV), and by 0.1 at most, and had the right sign in 15 of the 15 of 0.2 eV or more. It missed 34 binding energies by 0.20 eV on average, or 0.05% (RPBE by 0.26 eV and PBEsol by 0.27 eV), and by 0.7 at most. In a change of those from one species or surface to another it missed by 0.29 eV, or 23% of the changes' mean size. That met our own marks. It had no case like this one, with such a species on this sort of substrate, so these values' errors may be larger. A transition metal's own line in a compound is less sure: r²SCAN missed 6 measured shifts of Ti, Cr, Fe and Co between gases by 0.45 eV on average, or 18% (HSE06 by 0.30 eV). The scale of Ta and Co is set in a metallic crystal, and carries over to other materials less well. On such scales r²SCAN's binding energies of gases were off from measurements by -0.1 to +0.1 eV for Sn, -1.2 to -0.3 eV for Ti, -1.1 to -0.3 eV for Cr, +0.3 to +0.4 eV for Fe and +0.2 to +0.9 eV for Co (at most 0.3%), and no other element was tested. A distance between such a line and another element's has that error too, and shifts between like compounds should be surer. On the molecules by which we chose the PAW files, r²SCAN's shifts differed on average from those of all-electron PySCF, whose whole core relaxes, by 0.19 eV for Ta (6%; 3 molecules; 0.07 eV in the final-state part alone), 0.09 eV for Cl (3%; 7 molecules; 0.03 eV in the final-state part alone) and 0.04 eV for Co (5%; 2 molecules; 0.17 eV in the final-state part alone). In tests on Al, Cu or Ru, a line moved by 0.02 eV on average and 0.07 at most with the holes twice as far apart, at the same coverage (6 holes, in PBEsol); by 0.01 eV on average and 0.02 at most with a finer k-mesh (6 holes, in PBEsol); by 0.04 eV on average and 0.14 at most with a cutoff of 600 eV and exact projectors (6 holes, in r²SCAN). At the top of a tall species the holes' distance moved one by 0.11 eV. No thicker slab of a metal was tested. No shift of a surface species from a free molecule was checked against measurements, and such a one also has the error of the face's vacuum level. The lines are for this coverage, and include the field of the species in the other cells. In three PBEsol tests outside metals, a quarter of the coverage moved a line by 0.14 to 0.37 eV, or 14 to 27% of the species' change to the vacuum level. A line also depends on its structure: bonds 0.02 Å shorter moved one molecule's Hf 4f by 0.22 eV.", "substrate": {"about": "Its own lines are of a hole in a supercell of 36 atoms of the bulk crystal, at the slab's calculated lattice. The scales' crystals have lattices of their own, so even a pure metal's line can differ a little from the one that sets its scale.", "binding_energy_eV": {"Co 2p3/2": {"r²SCAN": 778.42, "RPBE": 778.29, "PBEsol": 778.35}}, "clean_face's_work_function_eV": {"r²SCAN": 5.01, "RPBE": 4.78, "PBEsol": 5.1}, "work_function_with_the_species_in_r²SCAN_eV": 4.76}, "lines": [{"line": "Ta 4f7/2", "atom": "Ta1", "which_is": "Ta in Cl4Ta, bonded to 4 Cl, and to 2 Co of the surface", "atoms_like_it_with_itself": 1, "bond_lengths_ang": {"Cl": [2.38, 2.38, 2.4, 2.45], "surface Co": [2.21, 3.08]}, "height_over_the_clean_face's_outermost_heavy_atom_ang": 2.0, "doubt": "The atom has a moment, so its measured line is split by the hole's spin, and this is only about the mean of those parts.", "binding_energy_eV": {"r²SCAN": 23.99, "RPBE": 23.89, "PBEsol": 23.88}, "shifts": [{"from": "free TaCl5's Ta bonded to 5 Cl", "eV": {"r²SCAN": -4.84, "RPBE": -4.63, "PBEsol": -4.26}, "initial-state_part_in_r²SCAN_eV": -1.48, "final-state_part_in_r²SCAN_eV": -3.36}], "in_r²SCAN": {"bader_charge_without_and_with_the_hole_e": [1.85, 1.33], "species'_gain_of_bader_electrons_with_the_hole": 1.33, "moment_without_and_with_the_hole_muB": [-0.37, -1.09], "correction_for_the_hole's_images_already_included_eV": 0.0}}, {"line": "Cl 2p3/2", "atom": "Cl2", "which_is": "Cl, bonded to 3 Co of the surface", "atoms_like_it_with_itself": 1, "bond_lengths_ang": {"surface Co": [2.34, 2.34, 2.38]}, "height_over_the_clean_face's_outermost_heavy_atom_ang": 1.9, "binding_energy_eV": {"r²SCAN": 198.63, "RPBE": 198.62, "PBEsol": 198.65}, "shifts": [{"from": "free TaCl5's Cl bonded to Ta (the mean of 5 such atoms, at 205.97 eV in r²SCAN, which lie from 205.54 to 206.26)", "eV": {"r²SCAN": -2.32, "RPBE": -2.46, "PBEsol": -2.21}, "initial-state_part_in_r²SCAN_eV": 0.24, "final-state_part_in_r²SCAN_eV": -2.56}], "in_r²SCAN": {"bader_charge_without_and_with_the_hole_e": [-0.54, -0.04], "species'_gain_of_bader_electrons_with_the_hole": 0.6, "correction_for_the_hole's_images_already_included_eV": -0.01}}, {"line": "Cl 2p3/2", "atom": "Cl3", "which_is": "Cl in Cl4Ta, bonded to Ta, and to 2 Co of the surface", "atoms_like_it_with_itself": 2, "bond_lengths_ang": {"Ta": [2.4], "surface Co": [2.61, 2.66]}, "height_over_the_clean_face's_outermost_heavy_atom_ang": 2.4, "binding_energy_eV": {"r²SCAN": 199.02, "RPBE": 199.0, "PBEsol": 199.01}, "shifts": [{"from": "free TaCl5's Cl bonded to Ta (the mean of 5 such atoms, at 205.97 eV in r²SCAN, which lie from 205.54 to 206.26)", "eV": {"r²SCAN": -1.93, "RPBE": -2.07, "PBEsol": -1.85}, "initial-state_part_in_r²SCAN_eV": 0.52, "final-state_part_in_r²SCAN_eV": -2.45}], "in_r²SCAN": {"bader_charge_without_and_with_the_hole_e": [-0.58, -0.04], "species'_gain_of_bader_electrons_with_the_hole": 0.7, "range_of_the_like_atoms'_initial-state_shifts_from_this_one_eV": [0.0, 0.11], "correction_for_the_hole's_images_already_included_eV": -0.01}}, {"line": "Cl 2p3/2", "atom": "Cl4", "which_is": "Cl in Cl4Ta, bonded to Ta, and to Co of the surface", "atoms_like_it_with_itself": 2, "bond_lengths_ang": {"Ta": [2.38], "surface Co": [2.54]}, "height_over_the_clean_face's_outermost_heavy_atom_ang": 2.6, "binding_energy_eV": {"r²SCAN": 198.75, "RPBE": 198.77, "PBEsol": 198.77}, "shifts": [{"from": "free TaCl5's Cl bonded to Ta (the mean of 5 such atoms, at 205.97 eV in r²SCAN, which lie from 205.54 to 206.26)", "eV": {"r²SCAN": -2.2, "RPBE": -2.31, "PBEsol": -2.1}, "initial-state_part_in_r²SCAN_eV": 0.09, "final-state_part_in_r²SCAN_eV": -2.29}], "in_r²SCAN": {"bader_charge_without_and_with_the_hole_e": [-0.58, -0.02], "species'_gain_of_bader_electrons_with_the_hole": 0.72, "correction_for_the_hole's_images_already_included_eV": -0.02}}, {"line": "Co 2p3/2", "atom": "Co5", "which_is": "surface Co bonded to 9 Co, and to Cl and Ta of the species", "atoms_like_it_with_itself": 1, "bond_lengths_ang": {"Co": "2.43 to 2.50", "species Cl": [2.53], "species Ta": [3.08]}, "height_over_the_clean_face's_outermost_heavy_atom_ang": 0.1, "doubt": "The atom has a moment, so its measured line is split by the hole's spin, and this is only about the mean of those parts.", "binding_energy_eV": {"r²SCAN": 778.3, "RPBE": 778.12, "PBEsol": 778.18}, "shifts": [{"from": "the substrate's own line", "eV": {"r²SCAN": -0.12, "RPBE": -0.17, "PBEsol": -0.18}, "initial-state_part_in_r²SCAN_eV": -0.13, "final-state_part_in_r²SCAN_eV": 0.01}], "in_r²SCAN": {"bader_charge_without_and_with_the_hole_e": [0.11, -0.01], "moment_without_and_with_the_hole_muB": [1.86, 0.52], "correction_for_the_hole's_images_already_included_eV": 0.0}}, {"line": "Co 2p3/2", "atom": "Co6", "which_is": "surface Co bonded to 9 Co, and to Cl of the species", "atoms_like_it_with_itself": 8, "bond_lengths_ang": {"Co": "2.41 to 2.48", "species Cl": [2.57]}, "height_over_the_clean_face's_outermost_heavy_atom_ang": 0.1, "doubt": "The atom has a moment, so its measured line is split by the hole's spin, and this is only about the mean of those parts.", "binding_energy_eV": {"r²SCAN": 778.25, "RPBE": 778.08, "PBEsol": 778.13}, "shifts": [{"from": "the substrate's own line", "eV": {"r²SCAN": -0.17, "RPBE": -0.22, "PBEsol": -0.22}, "initial-state_part_in_r²SCAN_eV": -0.15, "final-state_part_in_r²SCAN_eV": -0.02}], "in_r²SCAN": {"bader_charge_without_and_with_the_hole_e": [0.1, -0.02], "moment_without_and_with_the_hole_muB": [1.86, 0.51], "range_of_the_like_atoms'_initial-state_shifts_from_this_one_eV": [-0.02, 0.04], "correction_for_the_hole's_images_already_included_eV": 0.0}}, {"line": "Co 2p3/2", "atom": "Co7", "which_is": "surface Co bonded to 9 Co, and to Ta of the species", "atoms_like_it_with_itself": 1, "bond_lengths_ang": {"Co": "2.28 to 2.50", "species Ta": [2.21]}, "height_over_the_clean_face's_outermost_heavy_atom_ang": -0.2, "doubt": "The atom has a moment, so its measured line is split by the hole's spin, and this is only about the mean of those parts.", "binding_energy_eV": {"r²SCAN": 778.71, "RPBE": 778.62, "PBEsol": 778.64}, "shifts": [{"from": "the substrate's own line", "eV": {"r²SCAN": 0.29, "RPBE": 0.32, "PBEsol": 0.29}, "initial-state_part_in_r²SCAN_eV": 0.1, "final-state_part_in_r²SCAN_eV": 0.19}], "in_r²SCAN": {"bader_charge_without_and_with_the_hole_e": [-0.45, -0.46], "moment_without_and_with_the_hole_muB": [1.17, 0.16], "correction_for_the_hole's_images_already_included_eV": 0.0}}], "agreement_of_the_functionals": {"shifts_whose_sign_they_agree_on": 7, "shifts_whose_sign_they_disagree_on": 0, "their_mean_span": "0.20 eV, or 12% of the shifts' mean size"}, "clean_face's_top_atoms'_binding_energies_in_r²SCAN_eV": ["Co bonded to 9 Co, 0.0 Å deep: 778.28", "Co bonded to 12 Co, 1.9 Å deep: 778.47"], "structure": {"about": "In Å, with z along the outward normal. The atoms with lines are numbered, and the rest of the species and the slab's nearest atoms follow.", "cell_ang": [[9.853, 0.0, 0.0], [-4.927, 8.533, 0.0], [0.0, 0.0, 19.0]], "atoms": ["Ta1 0.00 0.00 0.00", "Cl2 -5.02 2.91 -0.10", "Cl3 -2.06 1.17 0.39", "Cl4 1.16 1.98 0.65", "Co5 -1.26 -2.10 -1.88", "Co6 2.45 0.01 -1.94", "Co7 -0.01 0.02 -2.21", "Cl -1.11 -2.01 0.65", "Cl 2.11 -1.20 0.30", "Co -0.03 -1.45 -3.96", "Co 1.25 0.77 -3.96", "Co -1.30 0.76 -3.96", "Co -6.22 2.14 -1.95", "Co -4.95 4.33 -1.95", "Co -3.72 2.16 -1.95", "Co 2.43 -1.39 -3.90", "Co 3.67 0.74 -3.91", "Co 1.23 -2.10 -1.94", "Co -2.47 -1.39 -3.90", "Co -3.71 -2.10 -2.02", "Co 4.90 0.00 -2.02", "Co -1.26 -3.53 -3.89", "Co -2.52 -4.22 -2.01", "Co 3.70 -2.12 -2.01", "Co -2.49 0.05 -1.93", "Co 1.20 2.15 -1.88", "Co -1.28 2.15 -1.94", "Co -0.02 2.85 -3.90", "Co 4.90 -1.40 -3.94", "Co -2.49 -5.66 -3.89", "Co -2.46 4.30 -2.03", "Co -3.72 5.00 -3.91", "Co -3.72 -3.53 -3.93"]}, "run_times": ["the ground state of a slab in VASP, in PBEsol and then RPBE and then r²SCAN (70 atoms): 4,192 s on 16 vCPUs (Intel Xeon).", "a core hole of a slab in VASP, in PBEsol and then RPBE and then r²SCAN, 7 runs (70 atoms): 3,341 to 7,781 s each on 16 vCPUs (AMD EPYC, Intel Xeon)."]}